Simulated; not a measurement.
{"formula": "BaIn2SnBr6", "space_group": "R3", "property": "Bader charges", "method": {"name": "r²SCAN+rVV10, with Bader's analysis of the density", "program": "our DFT code", "known_error": "In our tests on over 100 crystals, our DFT code's and VASP's mean charges of an element differed by 0.01 e in the median, and by about 0.3 e at most, in perchlorates, where our DFT code's match a calculation with all the electrons."}, "notes": ["A Bader charge is not an oxidation state: in a salt it's usually smaller, and in an alloy it also counts how the atoms share the space.", "Our own script averages the atoms' charges, and gives any maximum of the density on a bond between two like atoms of a non-metal or metalloid to those atoms.", "The values leave out spin–orbit coupling.", "The remaining notes are on the crystal's structure and ground state.", "The gap of a halide in r²SCAN+rVV10 is typically 25 to 35% too narrow, by our tests."], "caution": "The crystal's structure or ground state is in some doubt; see the notes after the results.", "values": {"mean_charges_e": {"Ba": 1.55, "In": 0.71, "Sn": 1.2, "Br": -0.69}, "mean_basin_volumes_Å3": {"Ba": 28.8, "In": 32.0, "Sn": 26.2, "Br": 37.9}}, "structure": {"cell": {"a": 8.556, "c": 16.397}, "sites": [["Ba", "3a", 0, 0, 0], ["In", "3a", 0, 0, 0.2652], ["In", "3a", 0, 0, 0.7659], ["Sn", "3a", 0, 0, 0.5161], ["Br", "9b", 0.0529, 0.4053, 0.8032], ["Br", "9b", 0.0169, 0.7574, 0.6318]], "relaxed_in": "r²SCAN+rVV10", "starting_structure": "a calculated one from the Alexandria database"}, "ground_state": {"method": "r²SCAN+rVV10", "program": "our DFT code", "energy_above_hull_meV_per_atom": 91, "magnetic_order": "none"}, "notes_on_the_results": {"notes": ["The remaining notes are on the crystal's structure and ground state.", "The crystal's relaxation moved far from the starting structure."]}, "run_times": {"this_property": ["Our DFT code, r²SCAN+rVV10 single point with Bader charges (10 atoms, 5×5×5 k-mesh): 33 s on 4 vCPUs (Intel Xeon)."]}}